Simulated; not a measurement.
{"formula": "MgCdSe2", "space_group": "Pmc2_1", "property": "electric field gradients and quadrupole couplings", "method": {"name": "r²SCAN+rVV10", "program": "dft", "known_error": "In our tests on 74 crystals, 83 quadrupole couplings of various elements lay typically 10% from the measured ones, and within 25% four times in five, though small ones can be far off."}, "notes": ["The gradients are for atoms at rest. Vzz is the tensor's principal value of largest size. A coupling is the size of eQVzz/h, for the isotope's tabulated quadrupole moment Q (Stone, IAEA, INDC(NDS)-0833, 2021). A site's number counts its element's sites in the structure's order.", "The remaining notes are on the crystal's structure and ground state.", "The gap in r²SCAN+rVV10 is typically 20 to 30% too narrow, by our tests."], "caution": "Some of these results are doubtful; see the notes after them.", "values": {"sites": {"Mg": {"Vzz_1e21_V_per_m2": 0.131, "asymmetry": 0.84, "Vzz_axis": "at 47° to its shortest bond (to Se)", "isotope": "25Mg", "quadrupole_coupling_size_MHz": 0.63, "highest_NQR_line_MHz": 0.171}, "Cd": {"Vzz_1e21_V_per_m2": -0.78, "asymmetry": 0.12}, "Se1": {"Vzz_1e21_V_per_m2": -7.11, "asymmetry": 0.75}, "Se2": {"Vzz_1e21_V_per_m2": -6.73, "asymmetry": 0.99}}}, "structure": {"cell": {"a": 4.265, "b": 7.364, "c": 6.928}, "sites": [["Mg", "2a", 0, 0.1665, 0], ["Cd", "2b", 0.5, 0.3317, 0.4983], ["Se", "2a", 0, 0.1594, 0.6297], ["Se", "2b", 0.5, 0.3269, 0.1157]], "relaxed_in": "r²SCAN+rVV10", "starting_structure": "a calculated one from the Alexandria database"}, "ground_state": {"method": "r²SCAN+rVV10", "program": "dft", "energy_above_hull_meV_per_atom": 12, "magnetic_order": "none"}, "notes_on_the_results": {"notes": ["Where the asymmetry is near 1, Vzz's sign and axis say little."]}, "run_times": {"this_property": ["r²SCAN+rVV10 single point with electric field gradients (8 atoms, 168 k-points): 23 s on 4 vCPUs (AMD EPYC)."]}}